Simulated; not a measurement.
{"formula": "Au2F5", "space_group": "C2/c", "property": "magnetic ground state among collinear orders", "method": {"name": "r²SCAN", "program": "dft", "known_error": "On insulators without a U in our tests, it told rightly whether a magnet has a net moment or is an antiferromagnet in 124 of 135, missed measured ordered moments by 0.4 μB on average, and gave an order to 9 of 22 that really have none. Its competing phases and elements may have used any of our builds. Put on one zero, their energies agreed within 0.13 meV per atom in nine of ten, but about one magnetic run in fifty ended in another state."}, "notes": ["The moments are spins alone, and a site's is that within a sphere whose radius is about 0.4 of its atom's shortest bond.", "A label such as F1 counts that element's sites, in the structure's order.", "The values with spin–orbit coupling rest on a further run, with no atom moved and the spins started along c. All the others leave it out.", "The ground state's band edges weren't searched for again with spin–orbit coupling, so its gap with that may be too wide. The ground state's two gaps alone don't show whether spin–orbit coupling has inverted the bands."], "caution": "Some of these results are doubtful; see the notes after them.", "values": {"magnetic_order": "antiferromagnetic", "kind_of_order_is_decided_in_this_method": true, "net_moment_μB_per_formula_unit": 0.0, "site_moments_μB": {"Au": [0.2, -0.2], "F1": [0.03, -0.03], "F2": [0.05, -0.05], "F3": [0.03, -0.03]}, "with_spin_orbit": {"sizes_of_spin_moments_μB": {"Au": 0.19}}, "without_it_on_the_same_k_points": {"sizes_of_spin_moments_μB": {"Au": 0.2}}, "list_of_orders": [{"order": "the ground state's order (spins opposed in all of the Au–Au pairs at 3.32 Å, all at 3.64 Å and none at 3.78 Å)", "energy_meV_per_magnetic_atom": -9.5}, {"order": "spins opposed in none of the Au–Au pairs at 3.32 Å, all at 3.64 Å and none at 3.78 Å", "energy_meV_per_magnetic_atom": -6.9}, {"order": "spins opposed in all of the Au–Au pairs at 3.32 Å, none at 3.64 Å and none at 3.78 Å", "energy_meV_per_magnetic_atom": -2.1}, {"order": "parallel spins", "energy_meV_per_magnetic_atom": 0}]}, "structure": {"cell": {"a": 12.997, "b": 4.54, "c": 8.016, "beta": 111.67}, "sites": [["Au", "8f", 0.1539, 0.2287, 0.2928], ["F", "4e", 0, 0.3837, 0.25], ["F", "8f", 0.1258, 0.0952, 0.9288], ["F", "8f", 0.1878, 0.4217, 0.6637]], "relaxed_in": "r²SCAN", "starting_structure": "a calculated one from the Alexandria database"}, "ground_state": {"method": "r²SCAN", "program": "dft", "energy_above_hull_meV_per_atom": 80}, "notes_on_the_results": {"notes": ["By their coarse meshes of k-points, the list's energies can be several meV off.", "The crystal's relaxation moved far from the starting structure.", "Another structure of this formula, one built by analogy with a form of Ag₂F₅, in space group P-1, lies 59 meV per atom below the crystal.", "Spins are opposed in all of the Au–Au pairs at 3.34 Å and in all at 3.62 Å. The spins form (100) layers 2.3 to 3.7 Å apart, two up and two down.", "This is the lowest state found from 15 collinear starts. The list's distances and energies, per Au, are from rougher runs with fewer k-points, on the structure relaxed from parallel spins. With the two compared states relaxed and with the full k-points, this state lies 10.5 meV per Au below parallel spins. The list leaves out further states, from +3.8 up.", "In r²SCAN, a gap as narrow as this crystal's is often half the real one, or less."]}}